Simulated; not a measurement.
{"formula": "Mn4Ni4GeSi3", "space_group": "Pm", "property": "electric field gradients and quadrupole couplings", "method": {"name": "r²SCAN", "program": "our DFT code", "known_error": "In our tests on 74 crystals, none a known magnet or with a U, 83 quadrupole couplings lay typically 10% from the measured ones, but small ones can be far off, and in four salts with nearly degenerate d orbitals Fe's Mössbauer splittings were mostly 1.6 to 3 times too large."}, "notes": ["The gradients are for atoms at rest. Vzz is the tensor's principal value of largest size. A coupling is the size of eQVzz/h, for the isotope's tabulated quadrupole moment Q (Stone, IAEA, INDC(NDS)-0833, 2021). A site's number counts its element's sites in the structure's order.", "The gradient at Ni1, Ni2, Ni3 and Ni4 is less sure than the known error says. In our repeats of gradients over 0.3 × 10²¹ V/m² that passed our other checks, our DFT code's and VASP's sizes differed by over a quarter at 17 of 48 sites of Ni and 12 of 44 of Ir, against 4% of all others.", "The gradients are those of the magnetic state, whose order, uneven filling of the orbitals or slight distortion can give a site a gradient or an asymmetry that the structure's symmetry forbids. Where it makes a site's atoms differ, the largest is given. An NQR line leaves out the hyperfine field of that order, which would split it.", "The remaining notes are on the crystal's structure and ground state.", "r²SCAN can give a metal moments that are too large, or that the real one lacks, and can choose the wrong order.", "r²SCAN's large moments on Mn made several metals' volumes over 5% too large in our tests."], "caution": "Some of these results are doubtful; see the notes after them.", "structure": {"cell": {"a": 5.989, "b": 3.556, "c": 6.903, "beta": 90.27}, "sites": [["Mn", "1a", 0, 0, 0], ["Mn", "1a", 0.4963, 0, 0.1529], ["Mn", "1b", 0.064, 0.5, 0.6497], ["Mn", "1b", 0.5504, 0.5, 0.4909], ["Ni", "1a", 0.3778, 0, 0.764], ["Ni", "1a", 0.888, 0, 0.3774], ["Ni", "1b", 0.1674, 0.5, 0.2625], ["Ni", "1b", 0.6619, 0.5, 0.8913], ["Ge", "1a", 0.7659, 0, 0.6938], ["Si", "1a", 0.2627, 0, 0.4505], ["Si", "1b", 0.2888, 0.5, 0.9538], ["Si", "1b", 0.7885, 0.5, 0.1959]], "relaxed_in": "r²SCAN", "starting_structure": "a guess, made by putting other elements into another crystal's structure, and relaxing or resizing it with learned potentials"}, "values": {"sites": {"Mn1": {"Vzz_1e21_V_per_m2": -2.13, "asymmetry": 0.27, "Vzz_axis": "towards a neighbouring Ni", "isotope": "55Mn", "quadrupole_coupling_size_MHz": 17.0, "highest_NQR_line_MHz": 5.03}, "Mn2": {"Vzz_1e21_V_per_m2": -2.12, "asymmetry": 0.2, "Vzz_axis": "towards a neighbouring Ni", "isotope": "55Mn", "quadrupole_coupling_size_MHz": 16.9, "highest_NQR_line_MHz": 5.03}, "Mn3": {"Vzz_1e21_V_per_m2": -2.0, "asymmetry": 0.16, "Vzz_axis": "towards a neighbouring Ni", "isotope": "55Mn", "quadrupole_coupling_size_MHz": 16.0, "highest_NQR_line_MHz": 4.77}, "Mn4": {"Vzz_1e21_V_per_m2": -1.74, "asymmetry": 0.15, "Vzz_axis": "at 55° to its shortest bond (to Si)", "isotope": "55Mn", "quadrupole_coupling_size_MHz": 13.9, "highest_NQR_line_MHz": 4.14}, "Ni1": {"Vzz_1e21_V_per_m2": -1.06, "asymmetry": 0.9, "isotope": "61Ni", "quadrupole_coupling_size_MHz": 4.16, "highest_NQR_line_MHz": 2.35}, "Ni2": {"Vzz_1e21_V_per_m2": 0.8, "asymmetry": 0.44, "isotope": "61Ni", "quadrupole_coupling_size_MHz": 3.14, "highest_NQR_line_MHz": 1.62}, "Ni3": {"Vzz_1e21_V_per_m2": 0.99, "asymmetry": 0.79, "isotope": "61Ni", "quadrupole_coupling_size_MHz": 3.88, "highest_NQR_line_MHz": 2.14}, "Ni4": {"Vzz_1e21_V_per_m2": 1.08, "asymmetry": 0.19, "isotope": "61Ni", "quadrupole_coupling_size_MHz": 4.24, "highest_NQR_line_MHz": 2.13}, "Ge": {"Vzz_1e21_V_per_m2": 1.85, "asymmetry": 0.21, "isotope": "73Ge", "quadrupole_coupling_size_MHz": 8.78, "highest_NQR_line_MHz": 1.46}, "Si1": {"Vzz_1e21_V_per_m2": 0.71, "asymmetry": 0.42}, "Si2": {"Vzz_1e21_V_per_m2": 0.76, "asymmetry": 0.18}, "Si3": {"Vzz_1e21_V_per_m2": 1.01, "asymmetry": 0.15}}}, "ground_state": {"method": "r²SCAN", "program": "our DFT code", "energy_above_hull_meV_per_atom": 6, "magnetic_order": "ferromagnetic"}, "notes_on_the_results": {"notes": ["By Löwdin's projections, Mn1's d orbitals hold 5.75 electrons, and dxy + dx²−y² − (dxz + dyz)/2 − dz² is −0.07, with z along the axis of Vzz; Mn2's d orbitals hold 5.76 electrons, and dxy + dx²−y² − (dxz + dyz)/2 − dz² is −0.08, with z along the axis of Vzz; Mn3's d orbitals hold 5.75 electrons, and dxy + dx²−y² − (dxz + dyz)/2 − dz² is −0.08, with z along the axis of Vzz. These counts move charge from anions to cations, so they compare only between sites with like neighbours, and to about 0.03 electron. A positive imbalance makes Vzz more positive, but uneven p orbitals, which aren't counted, often outweigh it.", "At Ni1, Ni2, Ni3, Ni4, Ge, Si1, Si2 and Si3, a coarser mesh of k-points may change the gradient by up to a quarter, or by 0.04 × 10²¹ V/m² where it is small.", "Where the asymmetry is near 1, Vzz's sign and axis say little."]}, "run_times": {"this_property": ["Our DFT code, r²SCAN single point with electric field gradients, 2 runs (12 atoms, spin-polarised): 1.8 min (600 k-points) and 3.6 min (1,248 k-points) on 16 vCPUs (AMD EPYC).", "Our DFT code, r²SCAN single point (12 atoms, 600 k-points, spin-polarised): 1.9 min on 16 vCPUs (AMD EPYC).", "Together these used 1.9 vCPU-hours."]}}